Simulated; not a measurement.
{"formula": "La2Pt4Zn3Al", "space_group": "P-4m2", "property": "relaxed structure and formation energy", "method": {"name": "r²SCAN", "program": "our DFT code", "known_error": "On alloys and other crystals with few anions or none in our tests, it missed measured formation enthalpies by 0.05 eV per atom and volumes by 1.5% on average. Its competing phases and elements may have used any of our builds. Put on one zero, their energies agreed within 0.13 meV per atom in nine of ten, but about one magnetic run in fifty ended in another state."}, "notes": ["A learned potential took the relaxation's first steps, and DFT finished it. No distortion of lower symmetry was looked for, except any that an order of spins or orbitals brings, so the crystal may be unstable against one.", "The values with spin–orbit coupling rest on a further run, with no atom moved. All the others leave it out. In our tests on six compounds, our DFT code and VASP differed by 0.01 eV per atom on average in the coupling's effect on the formation energy.", "The hull is built from a list of measured and predicted phases of these elements, in the same method. Most of those were relaxed by a learned potential and then loosely by DFT, which in a few left the potential's cell as it was.", "In our tests the cohesive energies of 22 transition metals missed by 0.4 eV per atom on average, and a compound carries its elements' errors in proportion.", "The states at the Fermi level are averaged over about 0.1 eV.", "A label such as Pt1 counts that element's sites, in the structure's order.", "The formation energy is relative to double hcp La, fcc Pt, hcp Zn and fcc Al.", "Our list of phases has no other structure of this formula, so none was compared."], "values": {"formation_energy_eV_per_atom": -0.946, "energy_above_hull_meV_per_atom": 30, "cohesive_energy_eV_per_atom": 4.81, "band_gap_eV": 0.0, "states_at_fermi_level_per_eV_per_atom": 0.46, "unenhanced_sommerfeld_coefficient_mJ_per_K2_per_mol_of_atoms": 1.09, "density_g_per_cm3": 11.06, "volume_Å3_per_atom": 19.24, "magnetic_order": "none", "formation_energy_with_spin_orbit_eV_per_atom": -0.926, "band_gap_with_spin_orbit_eV": 0.0, "states_at_fermi_level_with_spin_orbit_per_eV_per_atom": 0.48, "dimensions_of_bonding": 3, "is_polar": false, "nearest_neighbours_Å": {"Pt–Zn": 2.53, "Pt–Al": 2.55, "La–Zn": 3.23}, "neighbours": {"La": "6 Zn (4 at 3.23 and 2 at 3.47 Å), 8 Pt (4 at 3.29 and 4 at 3.34 Å) and 2 Al at 3.47 Å", "Pt1 and Pt2": "4 Zn at 2.54 Å, 4 Pt at 3.01 Å and 4 La at 3.34 Å [distorted cuboctahedron]", "Pt3": "3 Zn (1 at 2.53 and 2 at 2.55 Å), 2 Al at 2.55 Å and 4 La at 3.29 Å", "Zn1": "4 Pt at 2.55 Å, 4 Al at 3.01 Å and 4 La at 3.47 Å [distorted cuboctahedron]", "Zn2": "5 Pt (1 at 2.53 and 4 at 2.54 Å) and 4 La at 3.23 Å", "Al": "4 Pt at 2.55 Å, 4 Zn at 3.01 Å and 4 La at 3.47 Å [distorted cuboctahedron]"}, "lowest_mixture_of_other_formulas": [{"formula": "La3Pt4Zn4", "space_group": "Immm", "share_of_atoms": 0.367, "formation_energy_eV_per_atom": -0.963, "structure_is_from": "the Materials Project"}, {"formula": "LaPt4Al3", "space_group": "R-3m", "share_of_atoms": 0.267, "formation_energy_eV_per_atom": -1.171, "structure_is_by_analogy": true}, {"formula": "LaPt2Zn2", "space_group": "I4/mmm", "share_of_atoms": 0.25, "formation_energy_eV_per_atom": -0.898, "structure_is_from": "OQMD"}, {"formula": "LaPt2Zn4", "space_group": "P4_2/mnm", "share_of_atoms": 0.117, "formation_energy_eV_per_atom": -0.74, "structure_is_from": "Alexandria"}], "energy_above_that_mixture_meV_per_atom": 30}, "structure": {"cell": {"a": 4.25, "c": 10.65}, "sites": [["La", "2g", 0, 0.5, 0.2422], ["Pt", "1a", 0, 0, 0], ["Pt", "1b", 0.5, 0.5, 0], ["Pt", "2g", 0, 0.5, 0.6322], ["Zn", "1c", 0.5, 0.5, 0.5], ["Zn", "2g", 0, 0.5, 0.8698], ["Al", "1d", 0, 0, 0.5]], "relaxed_in": "r²SCAN", "before_relaxation": {"source": "a calculated one from the Alexandria database", "space_group": "P-4m2", "cell": {"a": 4.268, "c": 10.763}, "sites": [["La", "2g", 0, 0.5, 0.2422], ["Pt", "1a", 0, 0, 0], ["Pt", "1b", 0.5, 0.5, 0], ["Pt", "2g", 0, 0.5, 0.6324], ["Zn", "1c", 0.5, 0.5, 0.5], ["Zn", "2g", 0, 0.5, 0.8678], ["Al", "1d", 0, 0, 0.5]]}}, "notes_on_the_results": {"notes": ["No lower state came from starting with parallel or opposed spins."]}, "run_times": {"relaxation_and_ground_state": ["The learned potential PET-MAD, first guess at the structure, which DFT may not use (10 atoms): 10 s on 4 vCPUs (AMD EPYC).", "Our DFT code, r²SCAN single point, 8 runs (10 atoms): from 12 s (216 k-points, light settings) to 28 s (196 k-points, spin-polarised, light settings) on 4 vCPUs (AMD EPYC), summing to 2.7 min.", "Our DFT code, r²SCAN single point, 4 runs (20 atoms, spin-polarised, light settings): from 18 s (98 k-points) to 28 s (108 k-points) on 16 vCPUs (AMD EPYC), summing to 87 s.", "Our DFT code, r²SCAN relaxation (10 atoms, 196 k-points, 6 steps): 35 s on 4 vCPUs (AMD EPYC).", "Our DFT code, r²SCAN relaxation (10 atoms, 432 k-points, 5 steps): 14 s on 16 vCPUs (AMD EPYC).", "Our DFT code, r²SCAN single point with band energies (10 atoms, 256 k-points, bands at 115 k-points): 13 s on 16 vCPUs (AMD EPYC).", "Our DFT code, r²SCAN single point with density of states (10 atoms, 147 k-points, 1,176-point k-mesh for the density of states): 13 s on 16 vCPUs (AMD EPYC).", "Our DFT code, r²SCAN+SOC single point with density of states (10 atoms, 147 k-points, 1,176-point k-mesh for the density of states): 35 s on 16 vCPUs (AMD EPYC).", "Together these used 57 vCPU-minutes."]}}